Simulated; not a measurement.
{"formula": "La3Co", "space_group": "Pnma", "property": "electric field gradients and quadrupole couplings", "method": {"name": "r²SCAN", "program": "dft", "known_error": "These runs use the DFT code's usual PAW data, as the ground state did."}, "notes": ["The gradients are for atoms at rest. Vzz is the tensor's principal value of largest size. A coupling is the size of eQVzz/h, for the isotope's tabulated quadrupole moment Q (Stone, IAEA, INDC(NDS)-0833, 2021). A site's number counts its element's sites in the structure's order.", "The gradients are those of the magnetic state, whose order, uneven filling of the orbitals or slight distortion can give a site a gradient or an asymmetry that the structure's symmetry forbids. Where it makes a site's atoms differ, the largest is given. An NQR line leaves out the hyperfine field of that order, which would split it.", "The remaining notes are on the crystal's structure and ground state.", "r²SCAN puts the magnetic metals Cr, Fe and Co too low in energy beside many of their compounds, so one that has been made can seem unstable, most of all where that element is among its competing phases."], "caution": "Some of these results are doubtful; see the notes after them.", "values": {"sites": {"La1": {"Vzz_1e21_V_per_m2": -10.2, "asymmetry": 0.72, "isotope": "139La", "quadrupole_coupling_size_MHz": 50.8, "highest_NQR_line_MHz": 10.3}, "La2": {"Vzz_1e21_V_per_m2": 4.89, "asymmetry": 0.49, "isotope": "139La", "quadrupole_coupling_size_MHz": 24.3, "highest_NQR_line_MHz": 5.08}, "Co": {"Vzz_1e21_V_per_m2": 10.7, "asymmetry": 0.17, "Vzz_axis": "towards a neighbouring La", "isotope": "59Co", "quadrupole_coupling_size_MHz": 109, "highest_NQR_line_MHz": 23.3}}}, "structure": {"cell": {"a": 7.027, "b": 10.043, "c": 6.788}, "sites": [["La", "4c", 0.0777, 0.25, 0.1294], ["La", "8d", 0.1451, 0.0681, 0.672], ["Co", "4c", 0.3658, 0.25, 0.9526]], "relaxed_in": "r²SCAN", "starting_structure": "a calculated one from the Materials Project"}, "ground_state": {"method": "r²SCAN", "program": "dft", "energy_above_hull_meV_per_atom": 29, "magnetic_order": "ferromagnetic"}, "notes_on_the_results": {"notes": ["By Löwdin's projections in the DFT code, Co's d orbitals hold 7.95 electrons, and dxy + dx²−y² − (dxz + dyz)/2 − dz² is +0.07, with z along the axis of Vzz. These counts move charge from anions to cations, so they compare only between sites with like neighbours, and to about 0.03 electron. A positive imbalance makes Vzz more positive, but uneven p orbitals, which aren't counted, often outweigh it.", "At La1 and La2, a coarser mesh of k-points may change the gradient by up to a quarter, or by 0.04 × 10²¹ V/m² where it is small.", "The remaining notes are on the crystal's structure and ground state.", "DFT often gives a metal weak moments that the real one lacks, so this one's may not be real."]}, "run_times": {"this_property": ["r²SCAN single point with electric field gradients (16 atoms, 392 k-points, spin-polarised): 7.0 min on 16 vCPUs (Intel Xeon).", "r²SCAN single point with electric field gradients on a coarser k-mesh as a check (16 atoms, 200 k-points, spin-polarised): 3.8 min on 16 vCPUs (Intel Xeon).", "r²SCAN single point, 2 runs (16 atoms, 200 k-points, spin-polarised): 91 s to 3.1 min each on 16 vCPUs.", "Together these used 4.1 vCPU-hours."]}}